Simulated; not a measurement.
{"material": "amorphous SiO₂/largely crystalline HfO₂ with an oxide layer of 50% In and 50% Li, at 3.6×10¹⁴ cations/cm²", "family": "thinner and thicker dipole layers between amorphous silica and largely crystalline hafnia", "design": {"dopant": "Li", "codopant": "In", "share": 50, "cations": 4}, "added_cations_1e14_per_cm2": {"In": 1.81, "Li": 1.81}, "method": "Learned potentials made this structure. NEP89 quenched the two films, and PET-MAD relaxed them, and then, with every mass set to 25 u, melted the middle of the stack at 5000 K, held it at 3200 K for 4.5 ps, cooled it to 1400 K in 9 ps and then to 100 K, and relaxed it. r²SCAN at 500 eV (PAW, Γ point, dipole correction) then relaxed it for up to 12 steps, towards 0.12 eV/Å. Atoms tagged 0 stayed where the potentials put them, and those tagged 2 moved as one body. The undoped stacks' and crystalline oxides' values were calculated beforehand in the DFT code, with the same PAW files. A threshold shift is the vacuum step of a blank, which is the same stack with a layer of HfO₂, less this stack's. The blank's layer has as many cations as this one. What HSE06 adds to the blank is taken from a blank with eight. No cell was tested for whether bonds still join the silica to the hafnia.", "check_against_measurements": "At this dose the method failed its check. With La, Al and Y, mean shifts from the blank were 0.165 V off, where predicting no shift gives 0.166, though the three came out in the measured order. From the stack with no layer, which wasn't the check's zero, they were 0.05 V off. The measured values were interpolated or scaled from other doses, and the other elements and quantities are unchecked at this one. No measured shift was compared for In. No measured shift was compared for Li.", "limits": "There is no silicon channel, gate metal or fixed charge, and the layer was put at the interface by hand. The potentials have no explicit long-range electrostatics. PET-MAD's energies favour large dipoles more than r²SCAN's do, so it probably exaggerates differences between layers. The slab's free faces can set its gap. The melt's height is fixed by an assumed volume for each oxide, which the added thickness mostly repeats.", "note": "This is one small glass. Its step scatters from glass to glass by 0.6 to 1.2 V, depending on the layer, so only the mean of many is a prediction. A state's shares are as the DFT code divides it among the atoms, and another division would give other shares.", "zero_of_the_shifts": "The blank only adds HfO₂ to HfO₂, which should shift nothing, yet its vacuum step lies 0.21 ± 0.05 V from that of the stack with no layer, for an unknown cause. So the zero of these shifts is unsure by about that much, and those from the blank were mostly more negative than the measured ones.", "threshold_shift_of_all_cells_V": {"mean": -0.477, "standard_error": 0.083, "cells": 128, "mean_from_the_stack_with_no_layer": -0.264}, "r2SCAN": {"vacuum_step_hafnia_less_silica_eV": -3.192, "slab_gap_eV": 2.704, "highest_filled_state_shares": {"O": 0.92, "Si": 0.05, "Hf": 0.0, "In": 0.0, "Li": 0.03}, "lowest_empty_state_shares": {"O": 0.39, "Si": 0.0, "Hf": 0.61, "In": 0.0, "Li": 0.0}, "threshold_shift_V": 1.729, "largest_force_left_eV_per_angstrom": 0.085, "dopants": {"In": {"effective_coordination_number": 4.24, "oxygen_bond_angstrom": 2.092, "share_of_its_oxygens_on_Si": 1.0, "share_of_its_oxygens_on_Hf": 0.22}, "Li": {"effective_coordination_number": 3.06, "oxygen_bond_angstrom": 1.869, "share_of_its_oxygens_on_Si": 1.0, "share_of_its_oxygens_on_Hf": 0.25}}, "Si_O_Si_bridges": 40, "oxygens_on_one_Si": 16, "O_O_bonds": 0}, "structure_from_the_learned_potentials": {"cell_angstrom": [10.5, 10.5, 27.0], "elements": "O Si O Si O O Si Si O Si O Si O O O O Si O O O O Si Si O O O Si O O O O O Si O O O O Si O O O O Si O O Si Si Si O O O Si O O Si O O O O O O Si Si O O O O O Si Si Si Si O O O O O Hf O Hf O Hf O O O O Hf O O O Hf O O O Hf Hf O O O O O Hf O O O Hf O O O O O Hf Hf Hf Hf Hf Hf O O Hf O O O O Hf Hf O Hf O O Hf O Hf O O O O Hf Hf Hf O O O O In O Li O In O O Li", "tags": "11000111100000111010100001100110101010001001010000001100100111111111110012121112111122121221121111122122122212211212212221221212222211112212121111111111", "positions_angstrom": [[9.631, 1.258, 12.295], [6.534, 0.549, 12.886], [5.775, 4.204, 5.427], [0.482, 7.724, 6.07], [7.397, 4.171, 7.437], [2.929, 3.678, 9.818], [5.731, 0.905, 9.866], [9.274, 10.238, 12.752], [7.066, 1.952, 13.476], [7.151, 4.893, 5.99], [1.87, 5.605, 8.306], [2.647, 4.184, 8.316], [4.549, 8.046, 6.328], [10.038, 4.964, 7.302], [6.526, 2.282, 9.436], [5.385, 6.352, 10.936], [6.415, 6.466, 9.757], [0.224, 9.252, 5.526], [7.479, 7.751, 9.694], [6.677, 8.81, 7.441], [5.652, 0.881, 11.537], [1.114, 0.074, 5.978], [10.056, 5.0, 5.67], [2.691, 8.866, 8.231], [0.391, 0.531, 7.347], [0.085, 5.678, 16.201], [2.44, 3.153, 11.297], [0.072, 7.45, 7.646], [1.223, 1.496, 5.197], [10.191, 5.748, 9.79], [1.055, 2.389, 10.98], [8.544, 4.627, 5.166], [3.219, 9.676, 9.611], [0.797, 4.043, 5.19], [2.036, 9.78, 13.104], [3.434, 2.932, 5.481], [6.784, 10.257, 9.549], [5.918, 7.465, 6.959], [4.088, 4.281, 7.58], [10.306, 6.548, 5.188], [4.072, 9.064, 10.849], [8.363, 1.619, 7.532], [0.286, 5.98, 8.326], [7.556, 5.289, 10.051], [2.669, 10.062, 6.032], [7.163, 3.251, 14.414], [9.507, 0.617, 8.154], [7.537, 9.067, 8.787], [5.611, 6.534, 8.251], [2.092, 7.518, 6.018], [8.942, 9.605, 8.259], [4.738, 3.371, 6.384], [9.163, 3.43, 10.757], [9.737, 1.128, 9.656], [7.131, 2.637, 7.921], [1.788, 3.089, 7.444], [9.377, 5.654, 12.18], [5.706, 2.26, 7.154], [6.842, 6.506, 6.022], [2.2, 4.413, 12.266], [4.208, 0.529, 9.3], [10.009, 2.064, 10.931], [3.408, 6.79, 14.693], [5.881, 4.252, 14.361], [3.437, 2.134, 12.02], [1.753, 7.545, 11.697], [10.203, 9.21, 11.919], [1.792, 9.952, 10.421], [1.323, 9.098, 11.784], [9.005, 5.054, 10.719], [1.808, 2.898, 5.806], [3.081, 8.616, 6.666], [0.327, 8.368, 16.147], [2.008, 9.168, 21.83], [0.622, 3.211, 16.541], [5.508, 9.166, 21.826], [7.688, 10.049, 12.413], [0.166, 7.055, 17.708], [7.289, 8.318, 15.943], [3.759, 2.768, 21.392], [8.65, 3.868, 14.545], [3.911, 1.592, 17.685], [3.27, 8.105, 15.712], [3.954, 5.788, 15.999], [3.761, 4.238, 20.001], [7.26, 4.237, 20.01], [5.462, 4.317, 16.477], [2.017, 6.725, 21.774], [2.071, 8.291, 18.025], [0.258, 4.241, 20.014], [7.258, 2.764, 21.397], [4.344, 6.969, 13.482], [5.552, 0.327, 18.068], [9.008, 6.724, 21.782], [3.759, 7.075, 17.724], [0.11, 1.651, 17.721], [3.777, 0.162, 16.224], [0.32, 0.359, 16.262], [1.998, 5.953, 14.525], [2.012, 3.917, 21.822], [7.262, 1.512, 19.81], [5.695, 9.667, 16.006], [3.767, 6.766, 19.816], [0.251, 1.515, 19.816], [2.057, 5.622, 17.986], [5.511, 5.355, 20.298], [0.256, 9.486, 20.016], [7.261, 6.764, 19.819], [9.337, 9.933, 14.321], [3.757, 9.486, 20.009], [9.006, 3.915, 21.83], [9.063, 4.391, 16.443], [1.941, 4.665, 16.192], [3.76, 8.017, 21.403], [1.94, 9.603, 16.482], [0.258, 8.02, 21.41], [9.008, 5.356, 20.306], [2.029, 0.659, 18.118], [5.51, 1.472, 21.762], [7.258, 8.016, 21.406], [3.757, 1.511, 19.81], [8.988, 0.345, 18.106], [7.26, 9.484, 20.012], [5.51, 6.722, 21.776], [9.053, 9.55, 16.216], [0.257, 2.768, 21.4], [5.528, 2.881, 17.987], [5.509, 0.1, 20.293], [0.26, 6.767, 19.824], [9.006, 9.167, 21.834], [2.007, 0.103, 20.299], [5.506, 3.914, 21.823], [7.23, 7.042, 17.63], [7.293, 0.321, 16.155], [3.469, 3.254, 16.528], [8.956, 8.148, 17.849], [2.007, 1.476, 21.767], [9.007, 0.104, 20.3], [7.224, 1.656, 17.698], [2.011, 5.357, 20.3], [8.906, 2.865, 17.779], [9.004, 1.473, 21.773], [9.044, 5.658, 18.207], [5.384, 8.208, 17.534], [3.709, 0.157, 12.359], [5.381, 5.674, 18.148], [3.95, 7.338, 11.585], [5.455, 10.34, 13.926], [0.876, 5.89, 12.464], [7.255, 5.446, 16.425], [6.925, 2.838, 16.021], [5.427, 5.628, 12.674]]}, "structure_after_r2SCAN": {"cell_angstrom": [10.5, 10.5, 27.0], "elements": "O Si O Si O O Si Si O Si O Si O O O O Si O O O O Si Si O O O Si O O O O O Si O O O O Si O O O O Si O O Si Si Si O O O Si O O Si O O O O O O Si Si O O O O O Si Si Si Si O O O O O Hf O Hf O Hf O O O O Hf O O O Hf O O O Hf Hf O O O O O Hf O O O Hf O O O O O Hf Hf Hf Hf Hf Hf O O Hf O O O O Hf Hf O Hf O O Hf O Hf O O O O Hf Hf Hf O O O O In O Li O In O O Li", "tags": "11000111100000111010100001100110101010001001010000001100100111111111110012121112111122121221121111122122122212211212212221221212222211112212121111111111", "positions_angstrom": [[9.625, 1.445, 12.244], [6.331, 0.86, 12.578], [5.775, 4.204, 5.427], [0.482, 7.724, 6.07], [7.397, 4.171, 7.437], [2.979, 3.729, 9.834], [5.645, 0.948, 9.664], [9.102, 10.432, 12.474], [6.787, 2.323, 13.068], [7.151, 4.893, 5.99], [1.87, 5.605, 8.306], [2.647, 4.184, 8.316], [4.549, 8.046, 6.328], [10.038, 4.964, 7.302], [6.527, 2.312, 9.409], [5.307, 6.513, 10.88], [6.369, 6.529, 9.736], [0.224, 9.252, 5.526], [7.48, 7.778, 9.718], [6.677, 8.81, 7.441], [5.372, 1.068, 11.288], [1.114, 0.074, 5.978], [10.056, 5.0, 5.67], [2.691, 8.866, 8.231], [0.391, 0.531, 7.347], [-0.158, 6.203, 15.751], [2.355, 3.335, 11.3], [0.072, 7.45, 7.646], [1.223, 1.496, 5.197], [10.163, 5.764, 9.793], [0.951, 2.681, 10.854], [8.544, 4.627, 5.166], [3.154, 9.83, 9.488], [0.797, 4.043, 5.19], [1.789, 9.899, 12.942], [3.434, 2.932, 5.481], [6.7, 10.271, 9.467], [5.918, 7.465, 6.959], [4.088, 4.281, 7.58], [10.306, 6.548, 5.188], [3.972, 9.267, 10.765], [8.363, 1.619, 7.532], [0.286, 5.98, 8.326], [7.453, 5.322, 9.993], [2.669, 10.062, 6.032], [6.79, 3.594, 14.039], [9.507, 0.617, 8.154], [7.537, 9.067, 8.787], [5.611, 6.534, 8.251], [2.092, 7.518, 6.018], [8.942, 9.605, 8.259], [4.738, 3.371, 6.384], [9.002, 3.481, 10.636], [9.731, 1.152, 9.651], [7.131, 2.637, 7.921], [1.788, 3.089, 7.444], [9.243, 5.72, 12.106], [5.706, 2.26, 7.154], [6.842, 6.506, 6.022], [2.087, 4.653, 12.198], [4.144, 0.61, 9.04], [9.951, 2.202, 10.84], [3.178, 7.318, 14.321], [5.613, 4.713, 13.964], [3.175, 2.288, 12.192], [1.588, 7.774, 11.319], [10.013, 9.413, 11.603], [1.733, 10.228, 10.275], [1.139, 9.306, 11.537], [8.888, 5.095, 10.656], [1.808, 2.898, 5.806], [3.081, 8.616, 6.666], [0.096, 8.856, 15.803], [1.725, 9.701, 21.408], [0.349, 3.749, 16.177], [5.225, 9.699, 21.404], [7.523, 10.419, 12.092], [-0.067, 7.54, 17.293], [6.984, 8.734, 15.599], [3.476, 3.302, 20.97], [8.291, 4.132, 14.283], [3.627, 2.109, 17.256], [3.066, 8.618, 15.359], [3.684, 6.285, 15.615], [3.478, 4.771, 19.579], [6.977, 4.77, 19.588], [5.156, 4.776, 16.081], [1.734, 7.258, 21.352], [1.832, 8.834, 17.621], [-0.025, 4.774, 19.591], [6.974, 3.297, 20.974], [4.206, 7.482, 13.192], [5.263, 0.824, 17.659], [8.724, 7.257, 21.359], [3.486, 7.594, 17.319], [-0.183, 2.144, 17.273], [3.512, 0.674, 15.813], [0.001, 0.86, 15.815], [1.763, 6.517, 14.133], [1.729, 4.45, 21.4], [6.979, 2.045, 19.388], [5.429, 10.116, 15.694], [3.483, 7.3, 19.394], [-0.032, 2.048, 19.393], [1.775, 6.137, 17.563], [5.228, 5.889, 19.876], [-0.027, 10.02, 19.594], [6.978, 7.298, 19.397], [9.075, 9.992, 13.997], [3.474, 10.019, 19.587], [8.723, 4.449, 21.408], [8.853, 4.897, 16.012], [1.687, 5.176, 15.745], [3.476, 8.551, 20.981], [1.666, 10.118, 16.033], [-0.025, 8.553, 20.988], [8.725, 5.89, 19.884], [1.734, 1.186, 17.68], [5.226, 2.006, 21.34], [6.975, 8.55, 20.984], [3.474, 2.045, 19.388], [8.72, 0.851, 17.737], [6.977, 10.017, 19.59], [5.227, 7.255, 21.354], [8.765, 9.976, 15.887], [-0.026, 3.302, 20.978], [5.245, 3.393, 17.65], [5.226, 0.633, 19.871], [-0.023, 7.3, 19.402], [8.723, 9.701, 21.412], [1.724, 0.637, 19.877], [5.223, 4.448, 21.401], [6.948, 7.472, 17.22], [7.069, 0.737, 15.791], [3.183, 3.768, 16.144], [8.689, 8.6, 17.466], [1.723, 2.01, 21.345], [8.724, 0.637, 19.878], [6.922, 2.137, 17.274], [1.728, 5.89, 19.878], [8.574, 3.339, 17.261], [8.721, 2.007, 21.351], [8.793, 6.134, 17.79], [5.125, 8.694, 17.234], [3.51, 0.299, 12.231], [5.112, 6.168, 17.744], [3.835, 7.514, 11.301], [5.293, 10.645, 13.659], [0.732, 6.133, 12.102], [6.984, 5.84, 16.046], [6.326, 3.105, 15.56], [5.358, 6.088, 12.625]]}, "run_times": ["melt and quench of 2 cells with the learned potential PET-MAD, 64 runs (152 atoms): 3,425 to 6,943 s each on 4 vCPUs (AMD EPYC, Intel Xeon).", "r²SCAN relaxation, 128 runs (152 atoms): 103 to 882 s each on 16 vCPUs (AMD EPYC, Intel Xeon).", "HSE06 single point, 4 runs (152 atoms): 341 to 690 s each on 16 vCPUs (AMD EPYC, Intel Xeon)."]}